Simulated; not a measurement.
{"formula": "BaRu2O6", "space_group": "Pbam", "property": "phonon spectrum", "method": {"name": "harmonic phonons by finite displacements in r²SCAN", "program": "Our DFT code for the forces and phonopy 4.13 for the interpolation, with our own scripts for the force constants and sums", "known_error": "In our tests of r²SCAN, 11 of 136 crystals with a measured structure had an imaginary mode, and in 7 crystals whose lowest mode was at 20i to 73i cm⁻¹, VASP's lay within 9 cm⁻¹ of it."}, "notes": ["The force constants are from frozen waves at 8 distinct wavevectors, on a superlattice that is at least 7 Å across.", "The LO–TO splitting is from Born charges and ε∞ found by perturbation theory in our DFT code with PBEsol+U, on the crystal as relaxed in PBEsol+U, with a U of 3.5 eV on Ru, so the longitudinal modes and the highest frequency are less sure than the rest.", "The optical frequencies at Γ are without the shift of the longitudinal modes.", "The zone's boundary is listed only where a wave doubles the cell.", "The dispersion's lines are in the reciprocal axes of the conventional cell, and run from Γ up to the wave that doubles the primitive cell. A point with * is interpolated, which is least sure for the lowest branches, and can make a real mode imaginary. At ζ = 0 the longitudinal modes have their shift for that direction. On a superlattice under 10 Å across, a low mode with * can be off by half or more, as one was in our test of HfVGe.", "A negative frequency is an imaginary one.", "Wavevectors q are in the reciprocal axes of the conventional cell.", "The remaining notes are on the crystal's structure and ground state.", "r²SCAN can choose the wrong magnetic order, or give one to a crystal that really has none."], "caution": "Some of these results are doubtful; see the notes after them.", "values": {"has_imaginary_modes": true, "most_imaginary_frequency_cm-1": -42, "most_imaginary_at": "q = (1/2, 0, 1/2)", "highest_frequency_cm-1": 780, "optical_frequencies_at_gamma_cm-1": [64, 73, 78, 100, 107, 121, 124, 132, 132, 137, 150, 189, 192, 212, 220, 221, 236, 281, 285, 289, 290, 298, 301, 310, 318, 318, 336, 343, 343, 348, 360, 367, 370, 395, 407, 464, 475, 493, 497, 504, 519, 538, 544, 553, 612, 613, 615, 630, 644, 686, 696], "highest_longitudinal_frequency_at_gamma_cm-1": 718, "frequencies_at_zone_boundary_cm-1": {"q = (1/2, 0, 1/2)": [-42, -42, 78, 78, 111, 111, 127, 127, 146, 146, 155, 155, 199, 199, 206, 206, 214, 214, 239, 239, 280, 280, 295, 295, 311, 311, 314, 314, 324, 324, 361, 361, 393, 393, 425, 425, 436, 436, 471, 471, 492, 492, 543, 543, 578, 578, 604, 604, 624, 624, 774, 774, 776, 776], "q = (1/2, 1/2, 1/2)": [-41, -41, 81, 81, 123, 123, 124, 124, 129, 129, 149, 149, 201, 201, 215, 215, 227, 227, 259, 259, 259, 259, 287, 287, 310, 310, 310, 310, 329, 329, 362, 362, 391, 391, 426, 426, 436, 436, 473, 473, 500, 500, 531, 531, 578, 578, 606, 606, 624, 624, 775, 775, 776, 776], "q = (0, 0, 1/2)": [-23, 28, 49, 95, 96, 109, 117, 127, 141, 146, 152, 158, 173, 195, 201, 205, 225, 230, 260, 269, 276, 280, 296, 301, 306, 310, 310, 313, 313, 334, 341, 373, 397, 399, 401, 415, 429, 449, 455, 499, 501, 526, 537, 561, 563, 564, 584, 602, 609, 622, 765, 769, 780, 780], "q = (0, 1/2, 1/2)": [28, 28, 69, 69, 116, 116, 127, 127, 129, 129, 151, 151, 168, 168, 230, 230, 234, 234, 258, 258, 279, 279, 303, 303, 305, 305, 312, 312, 323, 323, 361, 361, 390, 390, 413, 413, 452, 452, 488, 488, 500, 500, 534, 534, 564, 564, 603, 603, 613, 613, 767, 767, 780, 780], "q = (0, 1/2, 0)": [49, 49, 53, 53, 68, 68, 97, 97, 118, 118, 133, 133, 142, 142, 194, 194, 221, 221, 230, 230, 275, 275, 287, 287, 314, 314, 327, 327, 327, 327, 343, 343, 366, 366, 373, 373, 401, 401, 487, 487, 492, 492, 532, 532, 547, 547, 612, 612, 615, 615, 633, 633, 695, 695], "q = (1/2, 0, 0)": [55, 55, 92, 92, 93, 93, 103, 103, 116, 116, 128, 128, 150, 150, 180, 180, 227, 227, 244, 244, 255, 255, 264, 264, 299, 299, 314, 314, 333, 333, 340, 340, 358, 358, 369, 369, 399, 399, 499, 499, 500, 500, 524, 524, 536, 536, 574, 574, 579, 579, 695, 695, 701, 701], "q = (1/2, 1/2, 0)": [57, 57, 82, 82, 94, 94, 102, 102, 112, 112, 128, 128, 166, 166, 174, 174, 226, 226, 246, 246, 253, 253, 286, 286, 286, 286, 327, 327, 334, 334, 339, 339, 340, 340, 373, 373, 400, 400, 499, 499, 500, 500, 524, 524, 545, 545, 565, 565, 576, 576, 689, 689, 705, 705]}, "dispersion_cm-1": {"(ζ, 0, 0)": {"ζ = 0": [0, 0, 0, 64, 73, 78, 100, 107, 121, 124, 132, 133, 142, 163, 189, 192, 212, 220, 221, 236, 281, 285, 289, 290, 299, 301, 310, 317, 318, 336, 343, 343, 357, 360, 367, 370, 395, 407, 464, 475, 497, 504, 519, 520, 538, 544, 553, 612, 613, 630, 642, 686, 696, 718], "ζ = 1/4*": [44, 52, 58, 75, 82, 85, 102, 109, 113, 122, 123, 133, 149, 156, 178, 190, 223, 224, 232, 233, 263, 271, 278, 287, 297, 300, 314, 314, 327, 333, 340, 344, 357, 364, 365, 369, 393, 406, 470, 482, 511, 513, 516, 529, 534, 541, 557, 573, 601, 604, 686, 686, 700, 710], "ζ = 1/2": [55, 55, 92, 92, 93, 93, 103, 103, 116, 116, 128, 128, 150, 150, 180, 180, 227, 227, 244, 244, 255, 255, 264, 264, 299, 299, 314, 314, 333, 333, 340, 340, 358, 358, 369, 369, 399, 399, 499, 499, 500, 500, 524, 524, 536, 536, 574, 574, 579, 579, 695, 695, 701, 701]}, "(0, ζ, 0)": {"ζ = 0": [0, 0, 0, 64, 79, 79, 101, 107, 121, 124, 132, 133, 137, 150, 189, 196, 212, 220, 221, 236, 281, 285, 289, 290, 298, 301, 317, 318, 336, 343, 343, 348, 360, 367, 370, 378, 395, 407, 475, 493, 493, 504, 519, 538, 544, 553, 612, 613, 613, 615, 630, 644, 686, 701], "ζ = 1/4*": [25, 29, 40, 65, 69, 79, 86, 112, 123, 125, 131, 133, 133, 147, 191, 196, 220, 220, 221, 235, 278, 280, 285, 289, 307, 310, 317, 321, 333, 343, 343, 344, 361, 369, 370, 376, 397, 405, 478, 492, 493, 497, 524, 537, 545, 551, 612, 613, 613, 615, 631, 639, 689, 699], "ζ = 1/2": [49, 49, 53, 53, 68, 68, 97, 97, 118, 118, 133, 133, 142, 142, 194, 194, 221, 221, 230, 230, 275, 275, 287, 287, 314, 314, 327, 327, 327, 327, 343, 343, 366, 366, 373, 373, 401, 401, 487, 487, 492, 492, 532, 532, 547, 547, 612, 612, 615, 615, 633, 633, 695, 695]}, "(0, 0, ζ)": {"ζ = 0": [0, 0, 0, 64, 73, 78, 100, 107, 121, 124, 132, 133, 137, 150, 189, 192, 212, 220, 236, 281, 285, 289, 290, 291, 298, 301, 310, 317, 318, 343, 343, 348, 360, 367, 370, 389, 395, 407, 464, 475, 493, 497, 504, 519, 544, 553, 612, 613, 615, 630, 644, 686, 696, 703], "ζ = 1/4*": [45, 48, 76, 80, 100, 115, 124, 125, 138, 153, 157, 172, 180, 201, 208, 214, 224, 237, 242, 243, 270, 271, 275, 285, 297, 300, 309, 311, 313, 333, 334, 362, 383, 387, 390, 401, 424, 431, 445, 497, 497, 535, 545, 553, 553, 580, 586, 586, 611, 619, 699, 722, 728, 739], "ζ = 1/2": [-23, 28, 49, 95, 96, 109, 117, 127, 141, 146, 152, 158, 173, 195, 201, 205, 225, 230, 260, 269, 276, 280, 296, 301, 306, 310, 310, 313, 313, 334, 341, 373, 397, 399, 401, 415, 429, 449, 455, 499, 501, 526, 537, 561, 563, 564, 584, 602, 609, 622, 765, 769, 780, 780]}}, "density_of_states": {"bin_width_cm-1": 40, "percent_of_modes": [1, 4, 8, 8, 6, 6, 7, 11, 7, 6, 5, 2, 5, 6, 6, 4, 0, 3, 2, 2], "percent_imaginary": 0.4}, "mean_frequency_cm-1": null, "zero_point_energy_meV_per_atom": null, "vibrational_entropy_J_per_K_mol_atoms": null, "isochoric_heat_capacity_J_per_K_mol_atoms": null}, "structure": {"cell": {"a": 6.037, "b": 10.097, "c": 3.815}, "sites": [["Ba", "2a", 0, 0, 0], ["Ru", "4h", 0.0758, 0.3549, 0.5], ["O", "4g", 0.0846, 0.3519, 0], ["O", "4h", 0.1177, 0.7973, 0.5], ["O", "4h", 0.1935, 0.5357, 0.5]], "relaxed_in": "r²SCAN", "starting_structure": "a calculated one from the Open Quantum Materials Database"}, "ground_state": {"method": "r²SCAN", "program": "our DFT code", "energy_above_hull_meV_per_atom": 62, "magnetic_order": "antiferromagnetic"}, "notes_on_the_results": {"notes": ["There are imaginary modes at 3 of the 8 wavevectors that were calculated. The lowest calculated mode is 42i cm⁻¹ at q = (1/2, 0, 1/2). It has 65% of its kinetic energy on Ba and 35% on O. So the crystal would distort at 0 K, unless zero-point motion prevents it. Heat can make such a structure stable, which harmonic phonons can't show.", "The sums over the modes don't count as values, since they need every mode to be real. With every imaginary mode, which is 0.4% of all, taken as a real one of the same size, the sums over the zone give a mean frequency of 343 cm⁻¹, a zero-point energy of 63.9 meV per atom, and at 298 K an entropy of 20.7 and a heat capacity of 19.4 J/(K·mol of atoms).", "The forces are those of its calculated antiferromagnetic order at 0 K.", "The remaining notes are on the crystal's structure and ground state.", "The crystal lies 62 meV per atom above another structure of this formula, one built by analogy with a form of SrRu₂O₆, in space group P-31m.", "Without a U, the gap in r²SCAN of a compound with moments on an open d shell can be several times too narrow.", "The ground state leaves out spin–orbit coupling, which is strong on Ru, and can change or remove the moments, and with them the order and any gap."]}, "run_times": {"this_property": ["Our DFT code, r²SCAN single point, 82 runs (spin-polarised): from 47 s (36 atoms, 120 k-points) to 4.9 min (72 atoms, 60 k-points) on 16 vCPUs (AMD EPYC), summing to 4.1 h.", "Our DFT code, PBEsol+U single point (36 atoms, 24 k-points, spin-polarised): 34 s on 4 vCPUs (AMD EPYC).", "Our DFT code, PBEsol+U single point, 2 runs (36 atoms, spin-polarised): 21 s (96 k-points) and 24 s (80 k-points) on 16 vCPUs (AMD EPYC).", "Our DFT code, PBEsol+U relaxation (36 atoms, 54 k-points, spin-polarised, 6 steps): 27 s on 16 vCPUs (AMD EPYC).", "Our DFT code, PBEsol+U single point with band energies, 2 runs (36 atoms, 80 k-points, spin-polarised): 25 s (bands at 16 k-points) and 50 s (bands at 73 k-points) on 16 vCPUs (AMD EPYC).", "Our DFT code, PBEsol+U DFPT permittivity and Born charges with their ground state (36 atoms, 80 k-points, further k-points of its own for the field's response, spin-polarised): 3.6 min on 16 vCPUs (AMD EPYC).", "phonopy, phonon spectrum and thermal properties from given force constants (18 atoms): 4 s on 4 vCPUs (AMD EPYC).", "phonopy, phonon density of states from given force constants (18 atoms): 2 s on 4 vCPUs (AMD EPYC).", "phonopy, phonon dispersion from given force constants (18 atoms): 1 s on 4 vCPUs (AMD EPYC).", "Together these used 68 vCPU-hours."]}}